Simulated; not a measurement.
{"formula": "Sr5CaAl2O8F2", "space_group": "Fmm2", "property": "point defect", "of": {"defect": "Cl on O's site", "site": ["O", "16e", 0.1418, 0.1473, 0.8327]}, "method": {"name": "DD-RSH-CAM supercell at one k-point, with the atoms held where r²SCAN left them after a search in PBEsol, and corrected for its size", "program": "VASP 6.6.1, with our DFT code for the band gap and the permittivities, and pydefect 0.10.1 for the correction", "known_error": "Seventeen donors' levels were 0.19 eV from measured ones on average, but the six deeper than 0.1 eV were 0.4 off and the worst 1.7."}, "notes": ["Charges from +1 to −1 were calculated, in a supercell of 72 atoms whose images lie 9.5 Å apart. There, at one mean-value k-point, away from Γ, VASP relaxed twelve defect structures with PBEsol, and then, with r²SCAN, the best at each charge that the defect held. A relaxation stops, often at its first step in the second functional, once it is predicted to gain under 4 meV more in the first or 8 meV in the second, and that gain is counted. One that runs out of steps may have up to 50 meV left. The size correction (after Kumagai and Oba) uses a static permittivity of 16.1 to 17.1 by axis. Of three sites it is on the one that is lowest at a charge of +1, by 0.01 and 0.37 eV in PBEsol. Its other charges were started only there, and on another site its levels may differ.", "Only the nearest neighbours are listed, so longer bonds may be left out.", "In our tests on nine oxides of Zn, Cd or main-group metals, DD-RSH-CAM's gap was always wider than the measured one, by 0.7 eV on average. So this gap may be too wide, and levels may lie nearer one edge or both than is given.", "The remaining notes are on the crystal's structure and ground state.", "The gap in r²SCAN is typically 20 to 30% too narrow, by our tests."], "caution": "Some of these results are doubtful; see the notes after them.", "values": {"host_band_gap_eV": 7.8, "stable_charges": null, "transition_levels": [{"charges": "+1/-1", "above_valence_band_eV": null, "below_conduction_band_eV": null}]}, "structure": {"cell": {"a": 9.514, "b": 11.077, "c": 9.41}, "sites": [["Sr", "4a", 0, 0, 0], ["Sr", "8b", 0.25, 0.25, 0.0903], ["Sr", "8d", 0.1678, 0, 0.3359], ["Ca", "4a", 0, 0, 0.6623], ["Al", "8c", 0, 0.2497, 0.3366], ["O", "8c", 0, 0.1471, 0.4831], ["O", "8c", 0, 0.1466, 0.1934], ["O", "16e", 0.1418, 0.1473, 0.8327], ["F", "8d", 0.2441, 0, 0.5872]], "relaxed_in": "r²SCAN", "starting_structure": "a calculated one from the Materials Project"}, "ground_state": {"method": "r²SCAN", "program": "our DFT code", "energy_above_hull_meV_per_atom": 9, "magnetic_order": "none"}, "notes_on_the_results": {"notes": ["VASP then ran DD-RSH-CAM on two of the defect's structures and on the perfect cell, with the atoms held. Those are the states that were stable in r²SCAN or might become so, and the hybrid hasn't tested any other charge. The valence-band top is the perfect cell's highest level, moved by r²SCAN's step from its k-point to the true top, and the gap of 7.8 eV is DD-RSH-CAM's by our DFT code. DD-RSH-CAM's share of exact exchange falls from 100% at short range to 31% at long range, which is the inverse of the crystal's electronic permittivity, and is half way between at 0.3 Å.", "As the Fermi level rises through the gap, the defect's charge seems to go from +1 to −1. (+1/−1) isn't settled: at a charge of 0, the search for a trapped electron found only one that has at most a quarter of its orbital on any one atom, and whose depth this method can't give. Such a carrier can still be a small polaron that one atom shares with its neighbours. By r²SCAN or r²SCAN+rVV10, with the self-interaction taken out, most that we examined had over two thirds of their orbital on seven atoms. Whatever that state's energy, the charges +1 and −1 cross 7.03 eV above the valence-band top and 0.78 eV below the conduction-band bottom, so the donor level is at least that deep. The charge of −1 may not be stable at all, since the state at a charge of 0 may lie lower.", "Counting from the valence-band top, the study from r²SCAN's energies, in HSE06's gap of 6.0 eV, has (+1/−1) unsettled at 5.66 eV. Not all of that study's levels are settled.", "At a charge of +1, it has 1 Al at 2.73 Å, 5 Sr at 2.75 to 3.23 Å, 4 O at 2.87 to 3.10 Å, 1 Ca at 3.10 Å and 2 F at 3.15 to 3.22 Å, where O had 1 Al at 1.77 Å, 4 Sr at 2.44 to 2.87 Å, 1 Ca at 2.66 Å, 4 O at 2.70 to 3.07 Å and 2 F at 2.99 to 3.09 Å, and lies 0.5 Å off the site, and one Al atom has moved 1.0 Å away from the defect's site. At a charge of −1, it has 1 Al at 2.40 Å, 4 Sr at 2.67 to 2.91 Å, 2 O at 2.88 to 2.91 Å and 1 Ca at 2.92 Å, where O had 1 Al at 1.77 Å, 4 Sr at 2.44 to 2.87 Å, 1 Ca at 2.66 Å and 2 O at 2.70 to 3.07 Å, and one O atom has moved 0.9 Å off its site."]}, "run_times": {"this_property": ["Our DFT code, r²SCAN DFPT permittivity and Born charges with their ground state (18 atoms, 36 k-points, further k-points of its own for the field's response): 16 s on 16 vCPUs (AMD EPYC).", "Our DFT code, RPA@r²SCAN dielectric matrix at one q-point with its ground state (18 atoms, 4 k-points, 1,034 empty bands, 150 eV screening cutoff): 51 s on 16 vCPUs (Intel Xeon).", "Our DFT code, DD-RSH-CAM single point (18 atoms, 3×3×3 k-mesh): 36 s on 16 vCPUs (Intel Xeon).", "Our DFT code, DD-RSH-CAM's screened stand-in single point with band energies (18 atoms, 3×3×3 k-mesh, bands at 2 k-points): 70 s on 16 vCPUs (Intel Xeon).", "Our DFT code, r²SCAN single point (18 atoms, 36 k-points): 14 s on 4 vCPUs (Intel Xeon).", "Our DFT code, HSE06 single point with band energies (18 atoms, 3×3×3 k-mesh, bands at 2 k-points): 69 s on 16 vCPUs (Intel Xeon).", "Our DFT code, r²SCAN single point with band energies (18 atoms, 75 k-points, bands at 4 k-points): 16 s on 4 vCPUs (Intel Xeon).", "Our DFT code, r²SCAN DFPT Γ-point phonons, permittivity and Born charges with their ground state (18 atoms, 36 k-points, further k-points of its own for the field's response): 35 s on 16 vCPUs (AMD EPYC).", "pydefect, finite-size charge corrections, 19 runs: 2 to 5 s each on 4 vCPUs, summing to 56 s.", "Its runs, timed or not, include those on the perfect crystal, and the semilocal search for the defect's structures."]}}